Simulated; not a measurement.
{"material": "Cr on GaP(001)", "family": "semiconductors under one contact", "design": {"semiconductor": "GaP", "face": "(001)", "contact": "Cr"}, "name": "Cr on GaP(001)", "semiconductor": "GaP", "semiconductor_face": "(001)", "contact": "Cr", "contact_structure": "bcc", "contact_space_group": "Im-3m", "spin": "none, so any magnetic order is left out", "terminating_element": null, "segregated_element": null, "method": "Periodic cells of alternating semiconductor and contact, each with two interfaces and its own orientation of the contact, which takes the strain. The learned potential PET-MAD chose each cell's endings and arrangement. Our DFT code then relaxed all but the semiconductor's middle in r²SCAN (PAW, 480 eV). A barrier joins r²SCAN's Fermi level to the bulk's HSE06 band edges through the electrostatic potential in that middle, with spin–orbit coupling in the valence edge. It and the interface energy are means of the cell's two interfaces. The interface energy is against the bulk semiconductor and the strained contact, whose strain energy is the learned potential's, at the chemical potentials given, which are in the middle of any range that is left free, and against the pure element for any added atoms. That with no reservoir has each cell at the potentials that favour it least, of those that the two crystals allow. A relaxation has settled once its forces are under 0.12 eV/Å and the next step promises under 0.03 eV, or once they are under 0.35 eV/Å and two steps have gained under 0.03 eV.", "check_against_measurements": {"summary": "The calculated electron barriers were compared with 84 published values, for cleanly laid metals and a few silicides on 16 semiconductors, and their difference between two semiconductors under one contact was 0.42 eV off (root mean square), or 0.38 eV without two partly finished cases. Diamond, SiC, GaN and ZnO were then set aside, as their barriers had been 0.6 to 1.2 eV off in separate checks of changing the contact, and on the other eleven it was 0.30 eV off, against 0.58 eV for predicting none, with barriers that were 0.16 eV too low on average, and nearly 0.4 eV on ZnS, ZnTe and CdTe. The difference between two contacts on one III–V crystal was worse than predicting none, and so was that between two nitrides or other such compounds on Si or Ge. On Ge, counting a later comparison, six of the seven contacts that were calculated under 0.35 eV measure 0.49 to 0.60. The ordered alloys, InAs, GaSb, AlSb, AlP, BP, BAs, BeTe, CdSe, the polar faces of CdS, compound contacts on any of these but Si and Ge, hole barriers, interface energies and the effect of changing the face are unchecked.", "properties": {"electron barrier": {"bar": "missed, with an error in a change of 0.42 eV, against a bar of 0.40 and 1.50 for predicting no change, once two partly finished cases are counted", "least_change_taken_as_resolved": "0.45 eV"}}, "failed": {"a barrier's change between two contacts on one III–V crystal": "an error in a change of 0.22 eV, against a bar of 0.40 and 0.17 for predicting no change", "a barrier's change between two nitrides or other such compounds on Si or Ge": "an error in a change of 0.36 eV, against a bar of 0.40 and 0.26 for predicting no change"}}, "notes": ["every interface is clean and at 0 K; the search lets the outer 3 to 4 Å of each crystal mix, which for a reactive metal can take up most or all of the contact, as that may be only 11 Å thick", "the search is short and can miss the lowest arrangement, and the barriers have no image lowering or band bending", "the k-mesh is shifted to leave out the zone's centre, so states at a band's very edge aren't sampled; a negative barrier means that the Fermi level lies in the band, and its size is rough", "VASP supplied the band edges' small steps from the k-mesh to the true extrema, and the spin–orbit shift"], "caution": "Some of these results are doubtful; see the notes after them.", "electron_barrier_eV": 1.25, "hole_barrier_eV": 0.98, "hse06_band_gap_eV": 2.23, "interface_energy_J_per_m2": 1.12, "interface_energy_with_no_reservoir_J_per_m2": 1.51, "values_are": "means over the cells", "cells_without_a_result": 0, "barrier_standard_error_eV": 0.08, "barrier_standard_error_is": "from these cells' scatter", "chemical_potentials_against_the_elements_eV": {"Ga": -0.53, "P": -0.53, "Cr": 0.0}, "cells": [{"contact_face": "(100)", "contact_strains_percent": [1.5, 1.5], "area_angstrom2": 74.3, "formula": "Cr81Ga40P49", "electron_barrier_eV": 1.18, "hole_barrier_eV": 1.05, "interface_energy_J_per_m2": 1.27, "k_mesh": [4, 4, 1], "largest_force_eV_per_angstrom": 0.072, "relaxation_settled": true, "thickest_mixed_layer_angstrom": 0.0, "contact_atoms": 81, "contact_atoms_over_3.6_angstrom_from_the_semiconductors": 48, "structure_from_the_learned_potential": {"lattice_angstrom": [[3.854, 7.707, 0.0], [-7.707, 3.854, 0.0], [-4.476, -1.926, 36.217]], "species": ["Cr", "Cr", "Cr", "Cr", "Cr", "Cr", "Cr", "Cr", "Cr", "Cr", "Cr", "Cr", "Cr", "Cr", "Cr", "Cr", "Cr", "Cr", "Cr", "Cr", "Cr", "Cr", "Cr", "Cr", "Cr", "Cr", "Cr", "P", "P", "P", "P", "P", "P", "P", "Ga", "Ga", "Ga", "Ga", "Ga", "P", "P", "P", "P", "P", "Ga", "Ga", "Ga", "Ga", "Ga", "P", "P", "P", "P", "P", "Ga", "Ga", "Ga", "Ga", "Ga", "P", "P", "P", "P", "P", "Ga", "Ga", "Ga", "Ga", "Ga", "P", "P", "P", "P", "P", "Ga", "Ga", "Ga", "Ga", "Ga", "P", "P", "P", "P", "P", "Ga", "Ga", "Ga", "Ga", "Ga", "P", "P", "P", "P", "P", "Ga", "Ga", "Ga", "Ga", "Ga", "P", "P", "P", "P", "P", "Ga", "Ga", "Ga", "Ga", "Ga", "P", "P", "P", "P", "P", "P", "P", "Cr", "Cr", "Cr", "Cr", "Cr", "Cr", "Cr", "Cr", "Cr", "Cr", "Cr", "Cr", "Cr", "Cr", "Cr", "Cr", "Cr", "Cr", "Cr", "Cr", "Cr", "Cr", "Cr", "Cr", "Cr", "Cr", "Cr", "Cr", "Cr", "Cr", "Cr", "Cr", "Cr", "Cr", "Cr", "Cr", "Cr", "Cr", "Cr", "Cr", "Cr", "Cr", "Cr", "Cr", "Cr", "Cr", "Cr", "Cr", "Cr", "Cr", "Cr", "Cr", "Cr", "Cr"], "cartesian_positions_angstrom": [[-3.905, 3.674, -14.508], [-5.19, 7.525, -14.499], [-6.482, 4.955, -14.508], [-3.913, 10.095, -14.509], [-0.06, 4.963, -14.476], [1.222, 7.532, -14.468], [-1.344, 8.812, -14.446], [-1.338, 2.388, -14.449], [-2.619, 6.251, -14.426], [-1.959, 4.326, -13.117], [-4.55, 5.618, -13.116], [0.593, 3.016, -13.093], [3.157, 8.16, -13.094], [0.582, 9.437, -13.08], [-0.696, 6.903, -13.055], [-3.268, 8.18, -13.058], [1.868, 5.603, -13.072], [-1.99, 10.73, -13.066], [-3.884, 3.682, -11.746], [-5.191, 7.494, -11.722], [-6.49, 4.936, -11.739], [-3.988, 10.094, -11.749], [0.025, 4.941, -11.63], [1.222, 7.583, -11.649], [-1.392, 8.84, -11.56], [-1.315, 2.348, -11.545], [-2.641, 6.306, -11.475], [-1.97, 4.299, -10.71], [3.243, 8.087, -10.573], [-4.581, 5.504, -10.58], [0.632, 2.994, -10.542], [-3.387, 8.298, -10.533], [-0.595, 6.87, -10.527], [-3.413, 1.84, -10.497], [1.87, 5.656, -9.541], [-1.813, 9.516, -9.014], [-1.931, 5.918, -8.747], [-1.857, 1.863, -8.727], [-5.87, 5.799, -8.645], [-5.829, 3.742, -7.548], [1.948, 3.988, -7.554], [1.918, 7.544, -7.585], [-1.892, 3.888, -7.481], [-1.93, 7.784, -7.378], [0.066, 7.701, -6.122], [-3.875, 3.846, -6.141], [-3.899, 7.734, -6.106], [-0.057, -0.035, -6.151], [0.055, 3.875, -6.124], [-3.854, 1.927, -4.769], [-3.854, 5.781, -4.769], [-3.854, 9.634, -4.769], [0.0, 1.927, -4.769], [0.0, 5.781, -4.769], [1.927, 5.781, -3.406], [-1.927, 1.927, -3.406], [-1.927, 5.781, -3.406], [-1.927, 9.634, -3.406], [-5.781, 5.781, -3.406], [1.927, 7.708, -2.044], [-1.927, 3.854, -2.044], [-1.927, 7.708, -2.044], [-5.781, 3.854, -2.044], [1.927, 3.854, -2.044], [-3.854, 7.708, -0.681], [0.0, 0.0, -0.681], [0.0, 3.854, -0.681], [0.0, 7.708, -0.681], [-3.854, 3.854, -0.681], [-3.854, 9.634, 0.681], [0.0, 1.927, 0.681], [0.0, 5.781, 0.681], [0.0, 9.634, 0.681], [-3.854, 5.781, 0.681], [-1.927, 5.781, 2.044], [-1.927, 9.634, 2.044], [-5.781, 5.781, 2.044], [1.927, 5.781, 2.044], [-1.927, 1.927, 2.044], [-1.927, 7.708, 3.406], [-5.781, 3.854, 3.406], [1.927, 3.854, 3.406], [1.927, 7.708, 3.406], [-1.927, 3.854, 3.406], [0.0, 3.854, 4.769], [0.0, 7.708, 4.769], [-3.854, 3.854, 4.769], [-3.854, 7.708, 4.769], [-3.854, 11.561, 4.769], [0.039, 5.785, 6.12], [0.035, 9.637, 6.167], [-3.852, 5.772, 6.135], [-3.843, 9.64, 6.13], [-0.09, 1.919, 6.125], [-5.859, 5.758, 7.402], [-1.876, 5.752, 7.463], [-1.912, 9.675, 7.477], [1.96, 5.827, 7.508], [-1.941, 1.902, 7.637], [1.895, 3.835, 8.738], [-1.873, 7.723, 8.774], [-5.848, 3.886, 8.841], [-1.944, 3.893, 8.962], [1.976, 7.641, 9.057], [-3.844, 7.141, 9.848], [-3.957, 4.685, 9.974], [0.074, 3.891, 10.222], [-0.079, 7.497, 10.274], [-7.6, 3.927, 10.474], [-0.182, 2.334, 12.015], [-1.299, 6.173, 12.104], [1.249, 5.052, 12.105], [0.149, 8.913, 12.13], [-2.687, 10.088, 12.138], [-3.894, 7.533, 12.146], [-5.049, 4.922, 12.168], [-7.122, 4.34, 13.123], [-5.858, 6.846, 13.141], [-1.921, 8.176, 13.179], [0.611, 6.909, 13.254], [-0.651, 4.314, 13.257], [-4.552, 3.006, 13.259], [-4.55, 9.425, 13.282], [-3.199, 5.624, 13.321], [-1.922, 1.787, 13.385], [2.536, 7.54, 14.619], [-2.584, 3.677, 14.641], [-2.613, 10.111, 14.644], [-0.028, 2.382, 14.654], [1.245, 4.961, 14.656], [-1.299, 6.242, 14.66], [-5.17, 4.949, 14.666], [-0.031, 8.821, 14.673], [-3.879, 7.525, 14.689], [-5.815, 6.882, 16.03], [-7.097, 4.317, 16.03], [-1.96, 8.176, 16.043], [-4.532, 3.034, 16.062], [0.608, 6.891, 16.063], [-0.67, 4.32, 16.069], [-4.528, 9.455, 16.074], [-3.246, 5.604, 16.096], [-1.959, 1.749, 16.1], [-2.606, 10.098, 17.469], [-0.032, 8.817, 17.484], [2.536, 7.528, 17.464], [-3.888, 7.528, 17.481], [-1.318, 6.244, 17.475], [1.254, 4.96, 17.474], [-5.171, 4.959, 17.481], [-2.603, 3.679, 17.477], [-0.033, 2.39, 17.481], [-4.529, 9.456, 18.896], [-1.962, 8.173, 18.902], [0.607, 6.887, 18.891], [-5.815, 6.885, 18.901], [-3.248, 5.604, 18.914], [-0.675, 4.318, 18.895], [-7.097, 4.319, 18.906], [-4.534, 3.034, 18.902], [-1.96, 1.749, 18.905], [1.25, 4.96, 20.319], [-3.89, 7.534, 20.325], [-1.322, 6.244, 20.312], [-0.036, 2.392, 20.325], [-5.174, 4.962, 20.334], [-2.608, 3.675, 20.322], [2.538, 7.527, 20.307], [-2.601, 10.101, 20.314], [-0.034, 8.815, 20.319]]}, "structure_relaxed_in_r2scan": {"lattice_angstrom": [[3.854, 7.707, 0.0], [-7.707, 3.854, 0.0], [-4.488, -1.893, 36.112]], "species": ["Cr", "Cr", "Cr", "Cr", "Cr", "Cr", "Cr", "Cr", "Cr", "Cr", "Cr", "Cr", "Cr", "Cr", "Cr", "Cr", "Cr", "Cr", "Cr", "Cr", "Cr", "Cr", "Cr", "Cr", "Cr", "Cr", "Cr", "P", "P", "P", "P", "P", "P", "P", "Ga", "Ga", "Ga", "Ga", "Ga", "P", "P", "P", "P", "P", "Ga", "Ga", "Ga", "Ga", "Ga", "P", "P", "P", "P", "P", "Ga", "Ga", "Ga", "Ga", "Ga", "P", "P", "P", "P", "P", "Ga", "Ga", "Ga", "Ga", "Ga", "P", "P", "P", "P", "P", "Ga", "Ga", "Ga", "Ga", "Ga", "P", "P", "P", "P", "P", "Ga", "Ga", "Ga", "Ga", "Ga", "P", "P", "P", "P", "P", "Ga", "Ga", "Ga", "Ga", "Ga", "P", "P", "P", "P", "P", "Ga", "Ga", "Ga", "Ga", "Ga", "P", "P", "P", "P", "P", "P", "P", "Cr", "Cr", "Cr", "Cr", "Cr", "Cr", "Cr", "Cr", "Cr", "Cr", "Cr", "Cr", "Cr", "Cr", "Cr", "Cr", "Cr", "Cr", "Cr", "Cr", "Cr", "Cr", "Cr", "Cr", "Cr", "Cr", "Cr", "Cr", "Cr", "Cr", "Cr", "Cr", "Cr", "Cr", "Cr", "Cr", "Cr", "Cr", "Cr", "Cr", "Cr", "Cr", "Cr", "Cr", "Cr", "Cr", "Cr", "Cr", "Cr", "Cr", "Cr", "Cr", "Cr", "Cr"], "cartesian_positions_angstrom": [[-3.891, 3.642, -14.474], [-5.178, 7.497, -14.467], [-6.467, 4.924, -14.473], [-3.904, 10.064, -14.487], [-0.044, 4.931, -14.441], [1.233, 7.498, -14.444], [-1.327, 8.779, -14.419], [-1.32, 2.35, -14.414], [-2.603, 6.224, -14.399], [-1.948, 4.296, -13.085], [-4.544, 5.601, -13.077], [0.596, 2.982, -13.053], [3.169, 8.126, -13.085], [0.605, 9.404, -13.052], [-0.693, 6.866, -13.004], [-3.262, 8.147, -13.037], [1.885, 5.569, -13.058], [-1.99, 10.696, -13.064], [-3.882, 3.663, -11.744], [-5.178, 7.45, -11.704], [-6.473, 4.907, -11.728], [-3.929, 10.057, -11.76], [0.021, 4.892, -11.606], [1.251, 7.544, -11.666], [-1.361, 8.776, -11.544], [-1.294, 2.287, -11.483], [-2.615, 6.266, -11.414], [-1.964, 4.245, -10.683], [3.268, 8.02, -10.57], [-4.562, 5.437, -10.517], [0.641, 2.968, -10.482], [-3.376, 8.256, -10.516], [-0.549, 6.837, -10.472], [-3.426, 1.856, -10.461], [1.795, 5.714, -9.536], [-1.762, 9.522, -9.013], [-2.123, 5.972, -8.787], [-1.793, 1.905, -8.763], [-5.831, 5.843, -8.59], [-5.825, 3.755, -7.56], [1.954, 4.039, -7.534], [1.921, 7.565, -7.608], [-1.921, 3.925, -7.51], [-1.929, 7.807, -7.371], [0.066, 7.697, -6.133], [-3.875, 3.843, -6.15], [-3.889, 7.744, -6.101], [-0.055, -0.043, -6.164], [0.03, 3.882, -6.141], [-3.854, 1.927, -4.769], [-3.854, 5.781, -4.769], [-3.854, 9.634, -4.769], [0.0, 1.927, -4.769], [0.0, 5.781, -4.769], [1.927, 5.781, -3.406], [-1.927, 1.927, -3.406], [-1.927, 5.781, -3.406], [-1.927, 9.634, -3.406], [-5.781, 5.781, -3.406], [1.927, 7.708, -2.044], [-1.927, 3.854, -2.044], [-1.927, 7.708, -2.044], [-5.781, 3.854, -2.044], [1.927, 3.854, -2.044], [-3.854, 7.708, -0.681], [0.0, 0.0, -0.681], [0.0, 3.854, -0.681], [0.0, 7.708, -0.681], [-3.854, 3.854, -0.681], [-3.854, 9.634, 0.681], [0.0, 1.927, 0.681], [0.0, 5.781, 0.681], [0.0, 9.634, 0.681], [-3.854, 5.781, 0.681], [-1.927, 5.781, 2.044], [-1.927, 9.634, 2.044], [-5.781, 5.781, 2.044], [1.927, 5.781, 2.044], [-1.927, 1.927, 2.044], [-1.927, 7.708, 3.406], [-5.781, 3.854, 3.406], [1.927, 3.854, 3.406], [1.927, 7.708, 3.406], [-1.927, 3.854, 3.406], [0.0, 3.854, 4.769], [0.0, 7.708, 4.769], [-3.854, 3.854, 4.769], [-3.854, 7.708, 4.769], [-3.854, 11.561, 4.769], [0.046, 5.787, 6.126], [0.033, 9.637, 6.161], [-3.845, 5.773, 6.137], [-3.843, 9.639, 6.132], [-0.08, 1.918, 6.124], [-5.851, 5.756, 7.41], [-1.869, 5.756, 7.478], [-1.91, 9.672, 7.48], [1.966, 5.821, 7.526], [-1.94, 1.9, 7.632], [1.888, 3.828, 8.755], [-1.874, 7.732, 8.795], [-5.844, 3.881, 8.848], [-1.919, 3.879, 8.965], [1.982, 7.65, 9.062], [-3.847, 7.116, 9.842], [-3.935, 4.661, 9.955], [0.077, 3.869, 10.264], [-0.071, 7.503, 10.291], [-7.605, 3.98, 10.478], [-0.238, 2.318, 12.044], [-1.322, 6.16, 12.089], [1.268, 5.062, 12.083], [0.18, 8.94, 12.119], [-2.699, 10.075, 12.08], [-3.913, 7.548, 12.124], [-5.076, 4.942, 12.151], [-7.108, 4.339, 13.127], [-5.854, 6.868, 13.169], [-1.932, 8.166, 13.189], [0.589, 6.913, 13.247], [-0.662, 4.316, 13.261], [-4.577, 3.009, 13.243], [-4.555, 9.435, 13.288], [-3.21, 5.617, 13.33], [-1.947, 1.786, 13.429], [2.529, 7.539, 14.645], [-2.6, 3.684, 14.669], [-2.604, 10.106, 14.617], [-0.024, 2.39, 14.654], [1.235, 4.953, 14.642], [-1.303, 6.257, 14.644], [-5.186, 4.952, 14.64], [-0.05, 8.82, 14.656], [-3.878, 7.52, 14.648], [-5.823, 6.884, 16.021], [-7.099, 4.32, 16.02], [-1.96, 8.171, 16.031], [-4.541, 3.033, 16.046], [0.606, 6.893, 16.041], [-0.67, 4.324, 16.049], [-4.533, 9.459, 16.052], [-3.253, 5.602, 16.073], [-1.964, 1.753, 16.089], [-2.61, 10.097, 17.436], [-0.04, 8.817, 17.443], [2.537, 7.527, 17.446], [-3.892, 7.532, 17.436], [-1.325, 6.249, 17.44], [1.254, 4.962, 17.442], [-5.173, 4.964, 17.447], [-2.608, 3.685, 17.456], [-0.031, 2.396, 17.444], [-4.532, 9.46, 18.851], [-1.968, 8.178, 18.858], [0.608, 6.887, 18.845], [-5.813, 6.887, 18.853], [-3.247, 5.604, 18.867], [-0.676, 4.32, 18.838], [-7.103, 4.317, 18.86], [-4.537, 3.037, 18.854], [-1.965, 1.753, 18.864], [1.252, 4.961, 20.257], [-3.891, 7.535, 20.263], [-1.322, 6.244, 20.25], [-0.038, 2.392, 20.263], [-5.176, 4.958, 20.281], [-2.613, 3.675, 20.266], [2.54, 7.529, 20.257], [-2.604, 10.104, 20.256], [-0.038, 8.818, 20.259]]}}, {"contact_face": "(211)", "contact_strains_percent": [4.9, -3.7], "area_angstrom2": 59.4, "formula": "Cr65Ga32P37", "electron_barrier_eV": 1.11, "hole_barrier_eV": 1.12, "interface_energy_J_per_m2": 1.07, "k_mesh": [4, 4, 1], "largest_force_eV_per_angstrom": 0.087, "relaxation_settled": true, "thickest_mixed_layer_angstrom": 0.2, "contact_atoms": 65, "contact_atoms_over_3.6_angstrom_from_the_semiconductors": 38, "structure_from_the_learned_potential": {"lattice_angstrom": [[7.707, 0.0, 0.0], [0.0, 7.707, 0.0], [-3.638, 1.073, 35.622]], "species": ["Cr", "Cr", "Cr", "Cr", "Cr", "Cr", "Cr", "Cr", "Cr", "Cr", "Cr", "Cr", "Cr", "Cr", "Cr", "Cr", "Cr", "Cr", "P", "P", "P", "P", "Cr", "Ga", "Ga", "Ga", "Ga", "P", "P", "P", "P", "Ga", "Ga", "Ga", "Ga", "P", "P", "P", "P", "Ga", "Ga", "Ga", "Ga", "P", "P", "P", "P", "Ga", "Ga", "Ga", "Ga", "P", "P", "P", "P", "Ga", "Ga", "Ga", "Ga", "P", "P", "P", "P", "Ga", "Ga", "Ga", "Ga", "P", "P", "P", "P", "Ga", "Ga", "Ga", "Ga", "P", "P", "P", "P", "Ga", "Ga", "Ga", "Ga", "P", "P", "P", "Cr", "Cr", "Cr", "Cr", "P", "P", "Cr", "Cr", "Cr", "Cr", "Cr", "Cr", "Cr", "Cr", "Cr", "Cr", "Cr", "Cr", "Cr", "Cr", "Cr", "Cr", "Cr", "Cr", "Cr", "Cr", "Cr", "Cr", "Cr", "Cr", "Cr", "Cr", "Cr", "Cr", "Cr", "Cr", "Cr", "Cr", "Cr", "Cr", "Cr", "Cr", "Cr", "Cr", "Cr", "Cr", "Cr", "Cr"], "cartesian_positions_angstrom": [[7.41, 2.777, -13.702], [7.418, 6.647, -13.706], [2.269, 2.778, -13.677], [2.28, 6.64, -13.672], [4.838, 6.634, -13.652], [4.834, 2.781, -13.643], [6.533, 0.845, -12.578], [3.94, 4.709, -12.56], [1.396, 4.718, -12.567], [3.976, 0.846, -12.542], [6.535, 4.725, -12.555], [1.408, 0.858, -12.476], [0.571, 2.8, -11.45], [0.627, 6.652, -11.45], [3.082, 2.812, -11.396], [5.748, 6.588, -11.407], [3.131, 6.634, -11.389], [5.72, 2.751, -11.355], [7.472, 0.886, -10.449], [7.426, 4.762, -10.393], [4.297, 4.73, -10.299], [3.921, 0.953, -10.246], [2.042, 4.558, -10.224], [1.931, 2.194, -9.123], [1.941, 6.692, -9.125], [5.761, 1.567, -8.82], [5.884, 5.402, -8.689], [1.942, 4.177, -7.71], [1.876, 0.424, -7.42], [5.778, 7.419, -7.422], [5.797, 3.513, -7.382], [3.787, 3.858, -6.184], [3.834, 0.003, -6.107], [0.087, 3.853, -6.18], [-0.025, 0.002, -6.084], [3.854, 5.781, -4.769], [3.854, 1.927, -4.769], [0.0, 5.781, -4.769], [0.0, 1.927, -4.769], [5.781, 1.927, -3.406], [5.781, 5.781, -3.406], [1.927, 1.927, -3.406], [1.927, 5.781, -3.406], [5.781, 3.854, -2.044], [5.781, 0.0, -2.044], [1.927, 3.854, -2.044], [1.927, 0.0, -2.044], [0.0, 0.0, -0.681], [0.0, 3.854, -0.681], [3.854, 0.0, -0.681], [3.854, 3.854, -0.681], [0.0, 1.927, 0.681], [0.0, 5.781, 0.681], [3.854, 1.927, 0.681], [3.854, 5.781, 0.681], [1.927, 5.781, 2.044], [1.927, 1.927, 2.044], [5.781, 5.781, 2.044], [5.781, 1.927, 2.044], [1.927, 0.0, 3.406], [1.927, 3.854, 3.406], [5.781, 0.0, 3.406], [5.781, 3.854, 3.406], [3.854, 3.854, 4.769], [3.854, 0.0, 4.769], [7.708, 3.854, 4.769], [7.708, 0.0, 4.769], [3.876, 5.78, 6.136], [3.88, 1.926, 6.138], [7.676, 5.78, 6.134], [7.68, 1.926, 6.133], [1.921, 5.782, 7.431], [1.926, 1.928, 7.433], [5.783, 1.927, 7.552], [5.776, 5.781, 7.552], [1.946, 7.708, 8.768], [1.946, 3.854, 8.768], [5.781, 3.853, 8.966], [5.782, -0.001, 8.967], [0.106, 3.891, 10.225], [0.109, 7.674, 10.227], [3.774, 7.622, 10.268], [3.775, 3.941, 10.269], [0.536, 1.932, 11.736], [3.458, 1.93, 11.763], [1.059, 5.789, 11.824], [3.116, 7.453, 12.684], [3.118, 4.11, 12.685], [0.208, 3.894, 12.782], [0.207, 7.678, 12.789], [5.545, 7.616, 12.933], [5.547, 3.951, 12.933], [1.985, 1.931, 13.603], [4.565, 1.929, 13.778], [7.003, 1.931, 13.788], [7.101, 5.789, 13.804], [2.01, 5.786, 13.939], [4.58, 5.783, 14.011], [1.142, 3.831, 14.948], [1.142, 0.028, 14.95], [3.705, 3.836, 14.996], [3.706, 0.022, 14.996], [6.3, 0.02, 15.12], [6.301, 3.841, 15.12], [5.438, 1.931, 16.174], [5.437, 5.783, 16.171], [2.863, 1.93, 16.108], [2.845, 5.783, 16.172], [0.333, 1.93, 16.112], [0.306, 5.783, 16.159], [4.572, 7.716, 17.336], [4.572, 3.85, 17.336], [2.027, 7.718, 17.306], [2.027, 3.848, 17.307], [7.17, 7.714, 17.313], [7.17, 3.852, 17.313], [3.736, 5.783, 18.478], [3.734, 1.929, 18.469], [1.166, 5.782, 18.476], [1.172, 1.929, 18.464], [6.312, 5.782, 18.48], [6.312, 1.929, 18.467], [2.884, 3.853, 19.628], [2.885, 7.712, 19.626], [0.328, 3.851, 19.622], [0.327, 7.713, 19.621], [5.467, 3.854, 19.613], [5.47, 7.712, 19.614], [2.031, 1.928, 20.785], [2.032, 5.781, 20.782], [7.181, 1.93, 20.798], [7.177, 5.782, 20.79], [4.618, 1.928, 20.794], [4.606, 5.783, 20.778]]}, "structure_relaxed_in_r2scan": {"lattice_angstrom": [[7.707, 0.0, 0.0], [0.0, 7.707, 0.0], [-3.601, 1.244, 35.579]], "species": ["Cr", "Cr", "Cr", "Cr", "Cr", "Cr", "Cr", "Cr", "Cr", "Cr", "Cr", "Cr", "Cr", "Cr", "Cr", "Cr", "Cr", "Cr", "P", "P", "P", "P", "Cr", "Ga", "Ga", "Ga", "Ga", "P", "P", "P", "P", "Ga", "Ga", "Ga", "Ga", "P", "P", "P", "P", "Ga", "Ga", "Ga", "Ga", "P", "P", "P", "P", "Ga", "Ga", "Ga", "Ga", "P", "P", "P", "P", "Ga", "Ga", "Ga", "Ga", "P", "P", "P", "P", "Ga", "Ga", "Ga", "Ga", "P", "P", "P", "P", "Ga", "Ga", "Ga", "Ga", "P", "P", "P", "P", "Ga", "Ga", "Ga", "Ga", "P", "P", "P", "Cr", "Cr", "Cr", "Cr", "P", "P", "Cr", "Cr", "Cr", "Cr", "Cr", "Cr", "Cr", "Cr", "Cr", "Cr", "Cr", "Cr", "Cr", "Cr", "Cr", "Cr", "Cr", "Cr", "Cr", "Cr", "Cr", "Cr", "Cr", "Cr", "Cr", "Cr", "Cr", "Cr", "Cr", "Cr", "Cr", "Cr", "Cr", "Cr", "Cr", "Cr", "Cr", "Cr", "Cr", "Cr", "Cr", "Cr"], "cartesian_positions_angstrom": [[7.352, 2.605, -13.66], [7.361, 6.462, -13.673], [2.228, 2.613, -13.659], [2.246, 6.46, -13.656], [4.798, 6.465, -13.665], [4.789, 2.61, -13.664], [6.489, 0.664, -12.545], [3.913, 4.534, -12.578], [1.34, 4.538, -12.499], [3.936, 0.672, -12.592], [6.467, 4.539, -12.501], [1.366, 0.682, -12.453], [0.497, 2.6, -11.382], [0.563, 6.481, -11.426], [3.034, 2.614, -11.384], [5.666, 6.419, -11.327], [3.153, 6.429, -11.346], [5.595, 2.584, -11.3], [7.501, 0.659, -10.438], [7.486, 4.576, -10.388], [4.388, 4.456, -10.357], [3.988, 0.764, -10.322], [2.128, 4.452, -10.217], [1.926, 2.148, -9.094], [1.883, 6.616, -9.174], [5.788, 1.785, -8.861], [5.88, 5.576, -8.776], [1.955, 4.158, -7.669], [1.887, 0.367, -7.452], [5.796, 7.582, -7.469], [5.811, 3.695, -7.392], [3.798, 3.863, -6.176], [3.85, 0.008, -6.129], [0.097, 3.863, -6.173], [-0.018, 0.01, -6.097], [3.854, 5.781, -4.769], [3.854, 1.927, -4.769], [0.0, 5.781, -4.769], [0.0, 1.927, -4.769], [5.781, 1.927, -3.406], [5.781, 5.781, -3.406], [1.927, 1.927, -3.406], [1.927, 5.781, -3.406], [5.781, 3.854, -2.044], [5.781, 0.0, -2.044], [1.927, 3.854, -2.044], [1.927, 0.0, -2.044], [0.0, 0.0, -0.681], [0.0, 3.854, -0.681], [3.854, 0.0, -0.681], [3.854, 3.854, -0.681], [0.0, 1.927, 0.681], [0.0, 5.781, 0.681], [3.854, 1.927, 0.681], [3.854, 5.781, 0.681], [1.927, 5.781, 2.044], [1.927, 1.927, 2.044], [5.781, 5.781, 2.044], [5.781, 1.927, 2.044], [1.927, 0.0, 3.406], [1.927, 3.854, 3.406], [5.781, 0.0, 3.406], [5.781, 3.854, 3.406], [3.854, 3.854, 4.769], [3.854, 0.0, 4.769], [7.708, 3.854, 4.769], [7.708, 0.0, 4.769], [3.878, 5.781, 6.137], [3.882, 1.927, 6.137], [7.689, 5.781, 6.137], [7.696, 1.927, 6.137], [1.929, 5.781, 7.451], [1.94, 1.927, 7.458], [5.79, 1.927, 7.55], [5.786, 5.78, 7.55], [1.963, 7.704, 8.801], [1.964, 3.857, 8.801], [5.79, 3.852, 8.963], [5.789, 0.001, 8.962], [0.101, 3.87, 10.231], [0.1, 7.692, 10.23], [3.815, 7.589, 10.305], [3.815, 3.97, 10.305], [0.602, 1.927, 11.758], [3.447, 1.925, 11.809], [1.095, 5.783, 11.811], [3.09, 7.452, 12.697], [3.09, 4.105, 12.698], [0.176, 3.894, 12.763], [0.174, 7.668, 12.761], [5.528, 7.607, 12.913], [5.529, 3.951, 12.913], [1.987, 1.929, 13.652], [4.561, 1.925, 13.806], [6.964, 1.929, 13.766], [7.055, 5.779, 13.799], [1.989, 5.78, 13.931], [4.579, 5.778, 14.032], [1.129, 3.828, 14.972], [1.128, 0.023, 14.971], [3.708, 3.842, 14.986], [3.708, 0.012, 14.985], [6.28, 0.022, 15.115], [6.279, 3.832, 15.115], [5.415, 1.927, 16.176], [5.422, 5.783, 16.198], [2.85, 1.924, 16.143], [2.83, 5.78, 16.196], [0.311, 1.927, 16.1], [0.278, 5.782, 16.146], [4.563, 7.708, 17.348], [4.56, 3.852, 17.348], [2.013, 7.711, 17.277], [2.01, 3.849, 17.278], [7.153, 7.707, 17.314], [7.153, 3.854, 17.315], [3.729, 5.779, 18.464], [3.719, 1.927, 18.449], [1.152, 5.778, 18.483], [1.149, 1.926, 18.466], [6.308, 5.777, 18.471], [6.302, 1.928, 18.464], [2.878, 3.844, 19.627], [2.878, 7.714, 19.626], [0.33, 3.847, 19.607], [0.33, 7.714, 19.603], [5.445, 3.852, 19.615], [5.444, 7.707, 19.615], [2.048, 1.919, 20.75], [2.039, 5.777, 20.762], [7.152, 1.925, 20.779], [7.144, 5.78, 20.79], [4.616, 1.926, 20.802], [4.598, 5.776, 20.771]]}}, {"contact_face": "(110)", "contact_strains_percent": [2.2, -3.7], "area_angstrom2": 44.6, "formula": "Cr51Ga24P28", "electron_barrier_eV": 1.49, "hole_barrier_eV": 0.74, "interface_energy_J_per_m2": 0.96, "rough_electron_barriers_at_the_semiconductors_upper_and_lower_faces_from_the_field_in_its_middle_eV": [1.38, 1.6], "k_mesh": [6, 4, 1], "largest_force_eV_per_angstrom": 0.068, "relaxation_settled": true, "thickest_mixed_layer_angstrom": 0.3, "contact_atoms": 51, "contact_atoms_over_3.6_angstrom_from_the_semiconductors": 25, "structure_from_the_learned_potential": {"lattice_angstrom": [[3.854, 3.854, 0.0], [-7.707, 3.854, 0.0], [1.733, 0.826, 35.922]], "species": ["Cr", "Cr", "Cr", "Cr", "Cr", "Cr", "Cr", "Cr", "P", "Cr", "Cr", "Cr", "P", "Cr", "Cr", "Cr", "P", "Ga", "Ga", "Ga", "P", "P", "P", "Ga", "Ga", "Ga", "P", "P", "P", "Ga", "Ga", "Ga", "P", "P", "P", "Ga", "Ga", "Ga", "P", "P", "P", "Ga", "Ga", "Ga", "P", "P", "P", "Ga", "Ga", "Ga", "P", "P", "P", "Ga", "Ga", "Ga", "P", "P", "P", "Ga", "Ga", "Ga", "P", "Cr", "Cr", "Cr", "Cr", "Cr", "P", "P", "P", "Cr", "Cr", "Cr", "Cr", "Cr", "Cr", "Cr", "Cr", "Cr", "Cr", "Cr", "Cr", "Cr", "Cr", "Cr", "Cr", "Cr", "Cr", "Cr", "Cr", "Cr", "Cr", "Cr", "Cr", "Cr", "Cr", "Cr", "Cr", "Cr", "Cr", "Cr", "Cr"], "cartesian_positions_angstrom": [[-1.912, 1.706, -13.36], [0.026, 3.627, -13.292], [2.428, 3.13, -13.246], [0.498, 1.228, -13.268], [-4.321, 2.184, -13.236], [-2.396, 4.141, -13.226], [-4.784, 4.583, -13.208], [-2.87, 6.537, -13.194], [-0.417, 0.225, -11.33], [1.019, 4.694, -11.309], [-1.058, 2.559, -11.374], [1.454, 2.194, -11.283], [-3.418, 3.245, -11.281], [-1.343, 5.031, -11.233], [-5.766, 3.641, -11.225], [-3.857, 5.596, -11.09], [0.169, 3.39, -9.674], [-5.278, 5.726, -8.913], [-2.465, 5.746, -8.927], [-1.847, 1.918, -8.89], [2.034, 3.821, -7.48], [-5.801, 3.816, -7.573], [-2.02, 3.865, -7.494], [-3.906, 3.827, -6.126], [0.05, 0.024, -6.106], [0.002, 3.858, -6.177], [-3.854, 5.781, -4.769], [0.0, 1.927, -4.769], [-3.854, 1.927, -4.769], [-1.927, 1.927, -3.406], [-1.927, 5.781, -3.406], [1.927, 1.927, -3.406], [-1.927, 3.854, -2.044], [-5.781, 3.854, -2.044], [1.927, 3.854, -2.044], [0.0, 0.0, -0.681], [0.0, 3.854, -0.681], [-3.854, 3.854, -0.681], [0.0, 1.927, 0.681], [-3.854, 1.927, 0.681], [-3.854, 5.781, 0.681], [-1.927, 5.781, 2.044], [1.927, 1.927, 2.044], [-1.927, 1.927, 2.044], [-5.781, 3.854, 3.406], [1.927, 3.854, 3.406], [-1.927, 3.854, 3.406], [0.0, 3.854, 4.769], [-3.854, 3.854, 4.769], [0.0, 0.0, 4.769], [-3.841, 1.933, 6.132], [-3.898, 5.771, 6.129], [0.027, 1.929, 6.129], [-1.964, 5.736, 7.44], [-1.88, 1.968, 7.48], [-5.793, 5.768, 7.568], [-5.754, 3.734, 8.842], [1.914, 3.942, 8.866], [-1.857, 3.877, 8.915], [-3.838, 7.688, 10.233], [0.056, 4.548, 10.227], [-3.749, 3.464, 10.281], [-4.938, 5.542, 10.993], [-3.603, 1.968, 12.449], [1.114, 1.2, 12.514], [-1.651, 3.999, 12.655], [-3.95, 4.39, 12.682], [-4.42, 7.012, 12.692], [-1.251, 1.676, 12.704], [-2.088, 6.412, 12.716], [0.852, 3.491, 12.737], [-5.46, 5.913, 14.621], [-4.969, 3.512, 14.618], [1.745, 4.487, 14.613], [-2.574, 3.006, 14.626], [-0.168, 2.539, 14.619], [-3.069, 5.449, 14.635], [-0.676, 4.944, 14.628], [-7.378, 3.992, 14.698], [-1.623, 3.985, 16.633], [0.787, 3.507, 16.628], [-3.545, 2.055, 16.641], [-4.019, 4.464, 16.62], [-4.51, 6.88, 16.638], [-1.136, 1.578, 16.636], [-2.091, 6.387, 16.644], [-6.428, 4.948, 16.641], [-0.654, 4.945, 18.65], [1.753, 4.464, 18.655], [-2.584, 3.022, 18.646], [-3.064, 5.429, 18.649], [-7.397, 3.982, 18.647], [-0.174, 2.539, 18.643], [-4.986, 3.496, 18.65], [-5.469, 5.906, 18.644], [-3.56, 2.07, 20.684], [-1.14, 1.571, 20.653], [-1.628, 3.991, 20.658], [-2.098, 6.388, 20.666], [-6.425, 4.93, 20.651], [0.788, 3.502, 20.65], [-4.024, 4.461, 20.674], [-4.493, 6.852, 20.672]]}, "structure_relaxed_in_r2scan": {"lattice_angstrom": [[3.854, 3.854, 0.0], [-7.707, 3.854, 0.0], [1.748, 0.874, 35.891]], "species": ["Cr", "Cr", "Cr", "Cr", "Cr", "Cr", "Cr", "Cr", "P", "Cr", "Cr", "Cr", "P", "Cr", "Cr", "Cr", "P", "Ga", "Ga", "Ga", "P", "P", "P", "Ga", "Ga", "Ga", "P", "P", "P", "Ga", "Ga", "Ga", "P", "P", "P", "Ga", "Ga", "Ga", "P", "P", "P", "Ga", "Ga", "Ga", "P", "P", "P", "Ga", "Ga", "Ga", "P", "P", "P", "Ga", "Ga", "Ga", "P", "P", "P", "Ga", "Ga", "Ga", "P", "Cr", "Cr", "Cr", "Cr", "Cr", "P", "P", "P", "Cr", "Cr", "Cr", "Cr", "Cr", "Cr", "Cr", "Cr", "Cr", "Cr", "Cr", "Cr", "Cr", "Cr", "Cr", "Cr", "Cr", "Cr", "Cr", "Cr", "Cr", "Cr", "Cr", "Cr", "Cr", "Cr", "Cr", "Cr", "Cr", "Cr", "Cr", "Cr"], "cartesian_positions_angstrom": [[-1.933, 1.657, -13.328], [0.005, 3.586, -13.277], [2.4, 3.104, -13.263], [0.477, 1.21, -13.28], [-4.33, 2.132, -13.238], [-2.396, 4.098, -13.237], [-4.788, 4.53, -13.184], [-2.902, 6.512, -13.162], [-0.431, 0.192, -11.358], [0.997, 4.666, -11.271], [-1.096, 2.514, -11.363], [1.456, 2.158, -11.288], [-3.43, 3.207, -11.292], [-1.386, 5.007, -11.247], [-5.778, 3.597, -11.258], [-3.867, 5.556, -11.093], [0.199, 3.248, -9.664], [-5.319, 5.719, -8.91], [-2.454, 5.777, -8.946], [-1.826, 1.936, -8.862], [2.037, 3.838, -7.486], [-5.8, 3.82, -7.553], [-2.011, 3.89, -7.509], [-3.896, 3.832, -6.128], [0.051, 0.02, -6.099], [0.004, 3.864, -6.177], [-3.854, 5.781, -4.769], [0.0, 1.927, -4.769], [-3.854, 1.927, -4.769], [-1.927, 1.927, -3.406], [-1.927, 5.781, -3.406], [1.927, 1.927, -3.406], [-1.927, 3.854, -2.044], [-5.781, 3.854, -2.044], [1.927, 3.854, -2.044], [0.0, 0.0, -0.681], [0.0, 3.854, -0.681], [-3.854, 3.854, -0.681], [0.0, 1.927, 0.681], [-3.854, 1.927, 0.681], [-3.854, 5.781, 0.681], [-1.927, 5.781, 2.044], [1.927, 1.927, 2.044], [-1.927, 1.927, 2.044], [-5.781, 3.854, 3.406], [1.927, 3.854, 3.406], [-1.927, 3.854, 3.406], [0.0, 3.854, 4.769], [-3.854, 3.854, 4.769], [0.0, 0.0, 4.769], [-3.842, 1.933, 6.136], [-3.889, 5.772, 6.137], [0.028, 1.927, 6.132], [-1.954, 5.739, 7.451], [-1.883, 1.966, 7.479], [-5.792, 5.766, 7.562], [-5.742, 3.743, 8.861], [1.919, 3.937, 8.874], [-1.849, 3.87, 8.915], [-3.83, 7.702, 10.224], [0.059, 4.524, 10.239], [-3.724, 3.478, 10.307], [-4.927, 5.565, 10.973], [-3.6, 1.948, 12.472], [1.129, 1.199, 12.526], [-1.626, 3.979, 12.676], [-3.943, 4.449, 12.692], [-4.444, 7.047, 12.691], [-1.27, 1.667, 12.736], [-2.092, 6.41, 12.741], [0.819, 3.489, 12.777], [-5.48, 5.93, 14.611], [-4.982, 3.528, 14.612], [1.734, 4.483, 14.643], [-2.567, 3.001, 14.597], [-0.165, 2.529, 14.655], [-3.076, 5.45, 14.643], [-0.676, 4.948, 14.589], [-7.384, 3.994, 14.665], [-1.625, 3.991, 16.629], [0.779, 3.511, 16.628], [-3.554, 2.068, 16.628], [-4.026, 4.468, 16.616], [-4.508, 6.879, 16.634], [-1.14, 1.579, 16.634], [-2.093, 6.394, 16.641], [-6.427, 4.954, 16.64], [-0.653, 4.948, 18.628], [1.751, 4.472, 18.643], [-2.589, 3.027, 18.624], [-3.063, 5.44, 18.641], [-7.401, 3.991, 18.631], [-0.173, 2.544, 18.635], [-4.984, 3.503, 18.648], [-5.471, 5.913, 18.628], [-3.558, 2.077, 20.661], [-1.146, 1.578, 20.624], [-1.621, 3.996, 20.64], [-2.095, 6.397, 20.644], [-6.426, 4.941, 20.63], [0.788, 3.513, 20.62], [-4.021, 4.468, 20.656], [-4.497, 6.866, 20.651]]}}, {"contact_face": "(310)", "contact_strains_percent": [1.5, -3.7], "area_angstrom2": 74.3, "formula": "Cr84Ga40P46", "electron_barrier_eV": 1.24, "hole_barrier_eV": 1.0, "interface_energy_J_per_m2": 1.17, "k_mesh": [4, 4, 1], "largest_force_eV_per_angstrom": 0.087, "relaxation_settled": true, "thickest_mixed_layer_angstrom": 1.1, "contact_atoms": 84, "contact_atoms_over_3.6_angstrom_from_the_semiconductors": 48, "structure_from_the_learned_potential": {"lattice_angstrom": [[3.854, 7.707, 0.0], [-7.707, 3.854, 0.0], [-2.915, -2.563, 35.916]], "species": ["Cr", "Cr", "Cr", "Cr", "Cr", "Cr", "Cr", "Cr", "Cr", "Cr", "Cr", "Cr", "Cr", "Cr", "Cr", "Cr", "Cr", "Cr", "Cr", "P", "Cr", "Cr", "Cr", "Cr", "P", "P", "P", "Cr", "P", "Ga", "Ga", "Ga", "Ga", "Ga", "P", "P", "P", "P", "P", "Ga", "Ga", "Ga", "Ga", "Ga", "P", "P", "P", "P", "P", "Ga", "Ga", "Ga", "Ga", "Ga", "P", "P", "P", "P", "P", "Ga", "Ga", "Ga", "Ga", "Ga", "P", "P", "P", "P", "P", "Ga", "Ga", "Ga", "Ga", "Ga", "P", "P", "P", "P", "P", "Ga", "Ga", "Ga", "Ga", "Ga", "P", "P", "P", "P", "P", "Ga", "Ga", "Ga", "Ga", "Ga", "P", "P", "P", "P", "P", "Ga", "Ga", "Ga", "Ga", "Ga", "P", "P", "P", "P", "P", "P", "Cr", "Cr", "Cr", "Cr", "Cr", "Cr", "Cr", "Cr", "Cr", "Cr", "Cr", "Cr", "Cr", "Cr", "Cr", "Cr", "Cr", "Cr", "Cr", "Cr", "Cr", "Cr", "Cr", "Cr", "Cr", "Cr", "Cr", "Cr", "Cr", "Cr", "Cr", "Cr", "Cr", "Cr", "Cr", "Cr", "Cr", "Cr", "Cr", "Cr", "Cr", "Cr", "Cr", "Cr", "Cr", "Cr", "Cr", "Cr", "Cr", "Cr", "Cr", "Cr", "Cr", "Cr", "Cr", "Cr", "Cr", "Cr", "Cr", "Cr"], "cartesian_positions_angstrom": [[-0.779, 4.3, -14.101], [-3.97, 7.522, -14.109], [0.51, 6.861, -14.072], [-2.685, 10.094, -14.076], [-5.257, 4.953, -14.073], [-2.056, 1.732, -14.04], [-1.775, 8.062, -13.209], [0.12, 2.238, -13.183], [2.671, 7.384, -13.147], [1.391, 4.824, -13.16], [-3.084, 5.445, -13.152], [-4.389, 2.923, -13.116], [-4.128, 9.199, -12.403], [-5.34, 6.696, -12.327], [-2.164, 3.423, -12.259], [-6.642, 4.096, -12.237], [-0.982, 6.003, -12.24], [0.358, 8.504, -12.212], [-0.059, 3.905, -11.494], [-3.17, 7.211, -11.502], [1.261, 6.49, -11.39], [-2.074, 9.68, -11.333], [-4.543, 4.65, -11.326], [-1.248, 1.382, -11.268], [0.973, 1.994, -10.673], [-4.26, 10.714, -10.668], [-3.629, 2.468, -10.631], [-1.208, 7.683, -10.404], [-0.34, 5.554, -9.972], [-1.833, 1.932, -8.89], [-2.043, 9.746, -8.863], [1.865, 5.897, -8.875], [-2.596, 5.712, -8.858], [-5.242, 5.699, -8.783], [-1.939, 7.711, -7.595], [-5.716, 7.722, -7.595], [-1.943, 3.844, -7.497], [-5.785, 3.858, -7.418], [1.885, 7.751, -7.438], [-0.043, 7.704, -6.126], [-3.827, 3.823, -6.096], [-3.863, 7.733, -6.146], [-0.038, 0.007, -6.101], [0.026, 3.86, -6.179], [-3.854, 1.927, -4.769], [-3.854, 5.781, -4.769], [-3.854, 9.634, -4.769], [0.0, 1.927, -4.769], [0.0, 5.781, -4.769], [1.927, 5.781, -3.406], [-1.927, 1.927, -3.406], [-1.927, 5.781, -3.406], [-1.927, 9.634, -3.406], [-5.781, 5.781, -3.406], [1.927, 7.708, -2.044], [-1.927, 3.854, -2.044], [-1.927, 7.708, -2.044], [-5.781, 3.854, -2.044], [1.927, 3.854, -2.044], [-3.854, 7.708, -0.681], [0.0, 0.0, -0.681], [0.0, 3.854, -0.681], [0.0, 7.708, -0.681], [-3.854, 3.854, -0.681], [-3.854, 9.634, 0.681], [0.0, 1.927, 0.681], [0.0, 5.781, 0.681], [0.0, 9.634, 0.681], [-3.854, 5.781, 0.681], [-1.927, 5.781, 2.044], [-1.927, 9.634, 2.044], [-5.781, 5.781, 2.044], [1.927, 5.781, 2.044], [-1.927, 1.927, 2.044], [-1.927, 7.708, 3.406], [-5.781, 3.854, 3.406], [1.927, 3.854, 3.406], [1.927, 7.708, 3.406], [-1.927, 3.854, 3.406], [0.0, 3.854, 4.769], [0.0, 7.708, 4.769], [-3.854, 3.854, 4.769], [-3.854, 7.708, 4.769], [-3.854, 11.561, 4.769], [-0.06, 5.785, 6.14], [0.02, 9.635, 6.142], [-3.863, 5.778, 6.138], [-3.862, 9.637, 6.099], [0.044, 1.919, 6.142], [1.901, 5.801, 7.423], [-1.943, 9.61, 7.459], [-1.867, 1.918, 7.49], [-5.75, 5.733, 7.546], [-1.986, 5.851, 7.551], [-5.718, 7.739, 8.802], [1.926, 7.682, 8.83], [-1.916, 3.879, 8.88], [-5.74, 3.762, 8.909], [-1.99, 7.773, 8.941], [0.091, 4.178, 10.094], [-3.76, 3.097, 10.138], [-3.874, 11.063, 10.182], [0.005, 8.059, 10.25], [-3.955, 8.174, 10.376], [1.18, 5.641, 11.976], [-3.192, 6.366, 12.119], [2.554, 8.287, 12.157], [0.082, 3.091, 12.166], [-1.968, 8.931, 12.22], [-4.542, 3.861, 12.23], [-4.194, 9.933, 12.404], [0.296, 9.388, 12.448], [-0.935, 6.857, 12.716], [-6.758, 4.861, 12.764], [-5.378, 7.49, 12.775], [-2.267, 4.286, 12.784], [1.182, 7.303, 13.686], [-1.396, 2.24, 13.711], [-0.09, 4.785, 13.729], [-4.598, 5.488, 13.771], [-2.03, 10.574, 13.778], [-3.307, 7.983, 13.8], [3.371, 7.849, 14.52], [2.102, 5.286, 14.546], [-1.096, 8.499, 14.552], [-3.674, 3.368, 14.556], [-2.392, 5.923, 14.587], [0.802, 2.713, 14.592], [1.033, 9.027, 15.442], [-0.238, 6.458, 15.484], [-3.462, 9.679, 15.484], [-6.027, 4.532, 15.508], [-1.531, 3.884, 15.502], [-4.738, 7.101, 15.523], [-2.561, 7.616, 16.432], [-1.279, 10.186, 16.41], [1.924, 6.974, 16.384], [-3.853, 5.048, 16.41], [-0.648, 1.837, 16.387], [0.639, 4.406, 16.403], [-0.401, 8.138, 17.287], [-2.971, 2.998, 17.289], [-3.619, 11.35, 17.282], [-1.683, 5.572, 17.304], [-6.184, 6.212, 17.3], [-4.9, 8.784, 17.3], [1.767, 8.657, 18.188], [-0.802, 3.521, 18.206], [-5.293, 4.158, 18.213], [0.488, 6.088, 18.216], [-4.007, 6.73, 18.234], [-2.724, 9.298, 18.216], [0.085, 1.471, 19.11], [1.37, 4.044, 19.123], [-3.124, 4.68, 19.121], [2.654, 6.609, 19.116], [-1.837, 7.248, 19.135], [-0.556, 9.817, 19.113], [-5.449, 5.846, 20.014], [-4.164, 8.416, 20.041], [-0.956, 5.202, 20.036], [-2.878, 10.979, 20.025], [0.327, 7.775, 20.028], [-2.24, 2.631, 20.026], [-3.274, 6.36, 20.968], [-1.997, 8.928, 20.958], [1.216, 5.727, 20.964], [-4.558, 3.787, 20.929], [2.501, 8.289, 20.911], [-0.076, 3.162, 20.896]]}, "structure_relaxed_in_r2scan": {"lattice_angstrom": [[3.854, 7.707, 0.0], [-7.707, 3.854, 0.0], [-2.912, -2.532, 35.873]], "species": ["Cr", "Cr", "Cr", "Cr", "Cr", "Cr", "Cr", "Cr", "Cr", "Cr", "Cr", "Cr", "Cr", "Cr", "Cr", "Cr", "Cr", "Cr", "Cr", "P", "Cr", "Cr", "Cr", "Cr", "P", "P", "P", "Cr", "P", "Ga", "Ga", "Ga", "Ga", "Ga", "P", "P", "P", "P", "P", "Ga", "Ga", "Ga", "Ga", "Ga", "P", "P", "P", "P", "P", "Ga", "Ga", "Ga", "Ga", "Ga", "P", "P", "P", "P", "P", "Ga", "Ga", "Ga", "Ga", "Ga", "P", "P", "P", "P", "P", "Ga", "Ga", "Ga", "Ga", "Ga", "P", "P", "P", "P", "P", "Ga", "Ga", "Ga", "Ga", "Ga", "P", "P", "P", "P", "P", "Ga", "Ga", "Ga", "Ga", "Ga", "P", "P", "P", "P", "P", "Ga", "Ga", "Ga", "Ga", "Ga", "P", "P", "P", "P", "P", "P", "Cr", "Cr", "Cr", "Cr", "Cr", "Cr", "Cr", "Cr", "Cr", "Cr", "Cr", "Cr", "Cr", "Cr", "Cr", "Cr", "Cr", "Cr", "Cr", "Cr", "Cr", "Cr", "Cr", "Cr", "Cr", "Cr", "Cr", "Cr", "Cr", "Cr", "Cr", "Cr", "Cr", "Cr", "Cr", "Cr", "Cr", "Cr", "Cr", "Cr", "Cr", "Cr", "Cr", "Cr", "Cr", "Cr", "Cr", "Cr", "Cr", "Cr", "Cr", "Cr", "Cr", "Cr", "Cr", "Cr", "Cr", "Cr", "Cr", "Cr"], "cartesian_positions_angstrom": [[-0.765, 4.299, -14.08], [-3.959, 7.507, -14.082], [0.517, 6.852, -14.034], [-2.674, 10.081, -14.062], [-5.249, 4.931, -14.062], [-2.054, 1.724, -14.016], [-1.768, 8.058, -13.182], [0.133, 2.238, -13.165], [2.686, 7.378, -13.137], [1.37, 4.814, -13.158], [-3.083, 5.432, -13.152], [-4.379, 2.9, -13.068], [-4.143, 9.166, -12.385], [-5.332, 6.67, -12.336], [-2.168, 3.413, -12.225], [-6.654, 4.096, -12.268], [-0.993, 5.986, -12.221], [0.354, 8.482, -12.183], [-0.041, 3.892, -11.468], [-3.189, 7.184, -11.487], [1.247, 6.518, -11.356], [-2.108, 9.673, -11.288], [-4.582, 4.57, -11.301], [-1.222, 1.376, -11.273], [0.997, 1.969, -10.677], [-4.275, 10.753, -10.714], [-3.66, 2.455, -10.609], [-1.264, 7.64, -10.344], [-0.368, 5.543, -9.963], [-1.802, 1.949, -8.905], [-2.017, 9.746, -8.841], [1.823, 5.876, -8.886], [-2.642, 5.791, -8.868], [-5.24, 5.708, -8.786], [-1.913, 7.728, -7.565], [-5.735, 7.726, -7.594], [-1.962, 3.88, -7.532], [-5.781, 3.868, -7.416], [1.891, 7.748, -7.458], [-0.022, 7.704, -6.121], [-3.827, 3.821, -6.102], [-3.865, 7.737, -6.156], [-0.034, 0.004, -6.106], [0.004, 3.866, -6.19], [-3.854, 1.927, -4.769], [-3.854, 5.781, -4.769], [-3.854, 9.634, -4.769], [0.0, 1.927, -4.769], [0.0, 5.781, -4.769], [1.927, 5.781, -3.406], [-1.927, 1.927, -3.406], [-1.927, 5.781, -3.406], [-1.927, 9.634, -3.406], [-5.781, 5.781, -3.406], [1.927, 7.708, -2.044], [-1.927, 3.854, -2.044], [-1.927, 7.708, -2.044], [-5.781, 3.854, -2.044], [1.927, 3.854, -2.044], [-3.854, 7.708, -0.681], [0.0, 0.0, -0.681], [0.0, 3.854, -0.681], [0.0, 7.708, -0.681], [-3.854, 3.854, -0.681], [-3.854, 9.634, 0.681], [0.0, 1.927, 0.681], [0.0, 5.781, 0.681], [0.0, 9.634, 0.681], [-3.854, 5.781, 0.681], [-1.927, 5.781, 2.044], [-1.927, 9.634, 2.044], [-5.781, 5.781, 2.044], [1.927, 5.781, 2.044], [-1.927, 1.927, 2.044], [-1.927, 7.708, 3.406], [-5.781, 3.854, 3.406], [1.927, 3.854, 3.406], [1.927, 7.708, 3.406], [-1.927, 3.854, 3.406], [0.0, 3.854, 4.769], [0.0, 7.708, 4.769], [-3.854, 3.854, 4.769], [-3.854, 7.708, 4.769], [-3.854, 11.561, 4.769], [-0.076, 5.784, 6.138], [-0.001, 9.633, 6.139], [-3.878, 5.782, 6.141], [-3.887, 9.635, 6.101], [0.035, 1.92, 6.141], [1.871, 5.794, 7.433], [-1.972, 9.606, 7.464], [-1.888, 1.916, 7.477], [-5.767, 5.736, 7.555], [-2.005, 5.846, 7.552], [-5.744, 7.741, 8.819], [1.889, 7.69, 8.832], [-1.979, 3.863, 8.861], [-5.794, 3.764, 8.909], [-2.01, 7.769, 8.951], [0.015, 4.103, 10.059], [-3.831, 3.065, 10.104], [-3.928, 11.03, 10.163], [-0.009, 8.063, 10.267], [-3.965, 8.181, 10.38], [1.221, 5.644, 12.03], [-3.178, 6.353, 12.142], [2.6, 8.303, 12.166], [0.112, 3.112, 12.167], [-1.941, 8.921, 12.236], [-4.5, 3.873, 12.221], [-4.157, 9.929, 12.42], [0.333, 9.379, 12.46], [-0.918, 6.845, 12.702], [-6.702, 4.897, 12.792], [-5.346, 7.479, 12.785], [-2.218, 4.283, 12.821], [1.221, 7.31, 13.705], [-1.35, 2.246, 13.734], [-0.05, 4.775, 13.769], [-4.555, 5.476, 13.802], [-1.992, 10.564, 13.782], [-3.27, 7.979, 13.829], [3.418, 7.85, 14.53], [2.143, 5.289, 14.529], [-1.06, 8.495, 14.555], [-3.635, 3.362, 14.551], [-2.347, 5.928, 14.594], [0.849, 2.715, 14.6], [1.078, 9.028, 15.464], [-0.192, 6.461, 15.498], [-3.42, 9.68, 15.498], [-5.983, 4.522, 15.529], [-1.485, 3.88, 15.523], [-4.696, 7.102, 15.548], [-2.524, 7.619, 16.431], [-1.244, 10.191, 16.412], [1.962, 6.976, 16.391], [-3.819, 5.044, 16.42], [-0.613, 1.834, 16.392], [0.671, 4.41, 16.418], [-0.37, 8.144, 17.289], [-2.942, 3.0, 17.285], [-3.584, 11.356, 17.29], [-1.66, 5.58, 17.302], [-6.154, 6.215, 17.297], [-4.866, 8.792, 17.298], [1.795, 8.662, 18.187], [-0.772, 3.527, 18.207], [-5.264, 4.163, 18.208], [0.515, 6.099, 18.199], [-3.982, 6.736, 18.234], [-2.697, 9.305, 18.207], [0.11, 1.477, 19.102], [1.391, 4.052, 19.119], [-3.102, 4.692, 19.127], [2.682, 6.616, 19.109], [-1.811, 7.258, 19.128], [-0.533, 9.826, 19.107], [-5.431, 5.863, 20.006], [-4.14, 8.424, 20.037], [-0.938, 5.213, 20.025], [-2.858, 10.984, 20.008], [0.35, 7.786, 20.017], [-2.218, 2.642, 20.014], [-3.258, 6.368, 20.952], [-1.981, 8.934, 20.932], [1.229, 5.745, 20.924], [-4.545, 3.8, 20.913], [2.516, 8.307, 20.893], [-0.067, 3.183, 20.888]]}}], "notes_on_the_results": {"notes": ["in cells 1, 2, 3 and 4 the two interfaces together are rich in the semiconductor's anions, as the search could choose among a face's endings and add atoms; a real contact with fewer to draw on could have another barrier", "the search could add or remove atoms at the chemical potentials given, as if from a reservoir, and the interface energy includes what that gained; had the two crystals been their only source, with pure elements left over, the same cells would give 1.51 J/m², or less if those elements reacted in turn"]}, "run_times": ["structure search with the learned potential PET-MAD, 8 runs (103 to 210 atoms): 527 to 1,237 s each on 16 vCPUs (AMD EPYC, Intel Xeon).", "r²SCAN relaxation in our DFT code, 4 runs (103 to 170 atoms): 182 to 457 s each on 16 vCPUs (AMD EPYC, Intel Xeon).", "r²SCAN single point in our DFT code (170 atoms): 2,376 s on 16 vCPUs (Intel Xeon).", "r²SCAN single point in our DFT code, 3 runs (103 to 170 atoms): 149 to 337 s each on 16 vCPUs (AMD EPYC, Intel Xeon)."]}